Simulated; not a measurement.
{"subject": "Diffusion of one Ti adatom on W(100)", "series": ["Adatoms on W(100), in which the adatom changes", "Ti adatoms on metals' bcc (100) faces, in which the substrate's metal changes"], "substrate": "The cell has W₉₆ and one adatom, in 12.65 × 12.65 Å at 90°, and is 23.4 Å high. It was cut from the bcc crystal (a = 3.162 Å in r²SCAN+rVV10), and its lowest 32 atoms are held. The clean slab was relaxed in each semilocal method, also from one random shake, after which it distorted by up to 0.27 Å in r²SCAN+rVV10 (which lowers the cell by 1.60 eV). Each method keeps its own lowest structure, and the others' began from r²SCAN+rVV10's. No other reconstruction was tried, whatever the real face does.", "method": {"r²SCAN+rVV10": "Plane-wave PAW in the DFT code, with a cutoff of 450 eV (the middle of a smooth one), 3 × 3 k-points centred on Γ, Gaussian smearing of 0.15 eV extrapolated to zero, and a dipole correction. Spin is collinear, with a free moment. Each site and saddle is converged to 0.03 eV/Å on DFT's own forces, and each saddle's DFT curvature along its path is negative or nearly zero, unless a doubt says otherwise. Forces had an SCF tolerance of 1e-6 eV an atom, which is looser than the default. Each energy had the default, and the program's search for lower electronic states. In a magnetic slab that search keeps the order of the slab's moments.", "PBEsol": "Converged in the same way at its own lattice constant (-0.2%), with a cutoff of 420 eV. Its points began at r²SCAN+rVV10's, and it had no search of its own for other sites or paths.", "RPBE": "Converged in the same way at its own lattice constant (+1.1%), with a cutoff of 420 eV. r²SCAN+rVV10's points didn't give its barriers, so it had a search of its own, from those paths.", "search": "The learned potential PET-MAD-S v1.6.0 and then PET-OMat-S v1.0.0, corrected to this case's 31 r²SCAN+rVV10 points, proposed the structures. From 9 unlike places it found 3 sites and traced 4 paths between sites, and 3 exchanges with one surface atom, of which DFT followed the lowest if it came within about 0.6 eV of the hops. Every energy here is DFT's, but which sites a saddle joins, and the stability of each point in other directions, rest on that corrected potential. An exchange that DFT didn't follow can still end far below the adatom's lowest site.", "left_out": "The energies have no zero-point or thermal part, and no spin–orbit coupling. The cell is neutral, and the surface has no defects but those named."}, "known_errors": ["Against 87 measured barriers on flat faces, mostly of metals, r²SCAN+rVV10's median error is 26% (0.08 eV), more often too high than too low, which misses our mark of 20%. Between cases that share an adatom or a substrate and differ by over 0.1 eV, it has the right order in 169 of 186 pairs, with a mean error of 47% of the mean difference. The measurements have errors too, and those of different laboratories sometimes differ severalfold. On the 67 that all three have, the median errors are 25% in r²SCAN+rVV10, 26% in PBEsol and 19% in RPBE.", "Against 26 measured adsorption energies of metal atoms, nearly all on metals, r²SCAN+rVV10's median error is 26% (0.53 eV; always guessing the measured median gives 15%), and it binds too strongly in 21. That misses our mark of 10%.", "A harder search from other starts, begun on another potential, was made for 24 random cases of this sort. It changed none of 31 barriers by over 0.03 eV, and 2 more had a value in only one of the searches. Rearranged structures are only met by chance, and it met one over 0.1 eV below the usual search's lowest in 1 of those cases. In one its lowest site was 1.6 eV (20%) higher.", "In 15 random cases on flat metals, two more layers with a finer k-mesh and more vacuum changed barriers by a mean of 0.01 eV (2% of their mean size) and at most 0.03 eV, and adsorption energies by a mean of 0.04 eV (1% or less of their mean size) and at most 0.14 eV. In 1 case the larger cell gave no barrier. In one more the two cells' lowest sites were unlike structures, 2.8 eV apart.", "In 11 random cases on flat metals, a wider cell changed barriers by a mean of 0.01 eV (3% of their mean size) and at most 0.07 eV, and adsorption energies by a mean of 0.04 eV (1% of their mean size) and at most 0.11 eV. In one more the two cells' lowest sites were unlike structures, 1.1 eV apart."], "meanings": "An adsorption energy is from the clean slab and the free atom, and is negative where the atom binds. A barrier for hopping is the highest saddle on the lowest route that was found from the adatom's lowest site to a copy of it, less that site's energy. A structure counts as rearranged, and not as a site, if an atom of the slab has left its place, or if the adatom lies over 2 Å below where it would touch the slab from above (by covalent radii).", "doubts": ["Some of these results are doubtful; see the notes after them."], "energies_eV": {"barrier for hopping, in the easiest direction": {"r²SCAN+rVV10": 1.103, "PBEsol": 1.127, "RPBE": 1.105}, "barrier for hopping, in any other direction": {"r²SCAN+rVV10": 1.244, "PBEsol": 1.197, "RPBE": 1.235}, "adsorption energy": {"r²SCAN+rVV10": -5.545, "PBEsol": -6.568, "RPBE": -5.394}}, "agreement_between_methods": ["The barrier for hopping spans 0.024 eV among these 3 methods, or 2% of their mean size.", "The adsorption energy spans 1.174 eV among these 3 methods, or 20% of their mean size.", "They agree on the sign of each energy that more than one of them gives."], "rates_per_second": {"about": "At 25, 100, 250 and 400 °C, for crossing one copy of that saddle from the site that its barrier counts from, by transition-state theory with no tunnelling or recrossing. Every method takes r²SCAN+rVV10's prefactors, which treat the adatom alone, on a held slab, as a quantum harmonic oscillator. The prefactors haven't been checked against measurements, and an error of 0.1 eV in a barrier changes a rate 49-fold at 25 °C and 5.6-fold at 400 °C.", "hopping, in the easiest direction": {"prefactor": "6.2e12, 6.1e12, 6.0e12, 6.0e12 (from vibrations of 5.0, 5.0 and 6.8 THz at the site, and 4.6 and 6.2 THz across the saddle)", "r²SCAN+rVV10": "1.4e-6, 7.7e-3, 1.4e2, 3.3e4", "PBEsol": "5.5e-7, 3.7e-3, 8.4e1, 2.2e4", "RPBE": "1.3e-6, 7.3e-3, 1.4e2, 3.2e4", "fastest_over_slowest": "2.5, 2.1, 1.7, 1.5"}, "hopping, in any other direction": {"prefactor": "4.1e12, 4.1e12, 4.1e12, 4.1e12 (from vibrations of 5.0, 5.0 and 6.8 THz at the site, and 6.4 and 6.6 THz across the saddle)", "r²SCAN+rVV10": "3.9e-9, 6.5e-5, 4.2e0, 2.0e3", "PBEsol": "2.4e-8, 2.8e-4, 1.2e1, 4.5e3", "RPBE": "5.5e-9, 8.6e-5, 5.2e0, 2.3e3", "fastest_over_slowest": "6.2, 4.3, 2.8, 2.2"}}, "routes_in_r²SCAN+rVV10": {"barrier for hopping, in the easiest direction": "On the corrected potential the route has 4 moves, of 1.6, 1.6, 1.6 and 1.6 Å, and advances by (-3.2, -3.2) Å.", "barrier for hopping, in any other direction": "On the corrected potential the route has 4 moves, of 1.6, 1.6, 1.6 and 1.6 Å, and advances by (3.2, -3.2) Å."}, "sites_and_saddles_in_r²SCAN+rVV10": {"lowest site": {"place": "0.2 Å from a fourfold hollow", "nearest_neighbours_A": "1 W at 2.62, 2 W at 2.67, 1 W at 2.74, 1 W at 2.98", "height_over_the_clean_slab's_outermost_atom_A": 1.48, "most_displaced_atom_of_the_slab": "W, by 0.17 Å", "adatom's_Bader_charge_e": 0.72, "adatom's_Hirshfeld_moment_muB": 0.54, "cell's_moment_muB": 1.14, "change_in_the_work_function_eV": -0.35, "atoms_around_the_adatom_A": "Ti 0.00 0.00 0.00; W 1.53 -1.53 -1.49; W -1.47 -1.66 -1.48; W 1.66 1.47 -1.48; W -1.64 1.64 -1.47; W 0.02 -0.02 -2.98"}, "saddle of the hop in the easiest direction": {"energy_over_the_lowest_site_eV": 1.103, "place": "0.4 Å from a bridge", "nearest_neighbours_A": "1 W at 2.34, 1 W at 2.40", "height_over_the_clean_slab's_outermost_atom_A": 1.2, "most_displaced_atom_of_the_slab": "W, by 0.34 Å", "adatom's_Bader_charge_e": 0.82, "adatom's_Hirshfeld_moment_muB": 0.33, "cell's_moment_muB": 0.9, "change_in_the_work_function_eV": -0.13, "adatom's_rough_share_of_the_motion_along_the_path": 0.81, "atoms_around_the_adatom_A": "Ti 0.00 0.00 0.00; W 0.38 2.04 -1.07; W 0.54 -2.04 -1.13; W -1.09 -0.03 -2.68; W -2.43 1.45 -1.16; W 1.96 0.01 -2.60; W -2.74 -1.36 -1.18; W 3.36 -1.47 -1.18; W 3.71 1.38 -1.20"}, "saddle of the hop in another direction": {"energy_over_the_lowest_site_eV": 1.244, "nearest_neighbours_A": "1 W at 2.32, 1 W at 2.39", "height_over_the_clean_slab's_outermost_atom_A": 1.17, "most_displaced_atom_of_the_slab": "W, by 0.72 Å", "adatom's_Bader_charge_e": 0.82, "adatom's_Hirshfeld_moment_muB": 0.0, "cell's_moment_muB": 0.27, "change_in_the_work_function_eV": -0.14, "adatom's_rough_share_of_the_motion_along_the_path": 0.88, "atoms_around_the_adatom_A": "Ti 0.00 0.00 0.00; W 2.05 -0.35 -1.04; W -2.08 -0.49 -1.08; W -0.05 1.18 -2.60; W -0.03 -1.91 -2.52; W 1.57 2.52 -1.16; W -1.70 2.85 -1.17; W -1.72 -3.26 -1.13; W 1.66 -3.67 -1.18"}, "other site 1": {"energy_over_the_lowest_site_eV": 1.031, "place": "a bridge", "nearest_neighbours_A": "2 W at 2.30", "height_over_the_clean_slab's_outermost_atom_A": 1.13, "most_displaced_atom_of_the_slab": "W, by 0.36 Å", "adatom's_Bader_charge_e": 0.81, "adatom's_Hirshfeld_moment_muB": -0.02, "cell's_moment_muB": 0.06, "change_in_the_work_function_eV": -0.09, "atoms_around_the_adatom_A": "Ti 0.00 0.00 0.00; W -2.08 0.07 -0.99; W 2.08 -0.07 -1.00; W 0.02 1.52 -2.57; W -0.02 -1.53 -2.57; W -1.45 2.88 -1.09; W 1.46 -2.89 -1.09; W 1.37 3.22 -1.11; W -1.37 -3.22 -1.12"}, "other site 2": {"energy_over_the_lowest_site_eV": 1.264, "nearest_neighbours_A": "2 W at 2.32", "height_over_the_clean_slab's_outermost_atom_A": 1.13, "most_displaced_atom_of_the_slab": "W, by 0.72 Å", "adatom's_Bader_charge_e": 0.8, "adatom's_Hirshfeld_moment_muB": -0.02, "cell's_moment_muB": 12.61, "change_in_the_work_function_eV": -0.12, "atoms_around_the_adatom_A": "Ti 0.00 0.00 0.00; W 0.07 2.09 -0.99; W -0.06 -2.09 -0.99; W -1.55 0.01 -2.53; W 1.55 -0.01 -2.53; W -2.88 -1.65 -1.10; W 2.88 1.65 -1.10; W -3.26 1.66 -1.15; W 3.26 -1.66 -1.15"}}, "in_the_other_searches": {"RPBE": {"lowest site": {"place": "0.2 Å from a fourfold hollow", "nearest_neighbours_A": "1 W at 2.64, 2 W at 2.68, 1 W at 2.75, 1 W at 2.99", "size_of_the_adatom's_moment_muB": 0.0}, "saddle of the easiest hop": {"place": "0.4 Å from a bridge", "nearest_neighbours_A": "1 W at 2.37, 1 W at 2.42", "size_of_the_adatom's_moment_muB": 0.0}}}, "clean_surface": {"work_function_eV": {"r²SCAN+rVV10": 4.43, "PBEsol": 4.42, "RPBE": 4.17}, "top_layer's_d_band_centre_from_the_Fermi_level_eV": {"r²SCAN+rVV10": {"W": 0.11}}, "largest_Hirshfeld_moment_of_an_atom_muB": {"r²SCAN+rVV10": 0.47, "PBEsol": 0.0, "RPBE": 0.0}}, "free_atom": {"moment_muB": {"r²SCAN+rVV10": 4.0, "PBEsol": 4.0, "RPBE": 3.7}, "note": "Each is that method's lowest state, while the real atom has 2 unpaired electrons (by ASE's table)."}, "notes_on_the_results": {"doubts": ["For the clean slab, the program warned in r²SCAN+rVV10 that a lower electronic state was seen but not reached.", "The clean slab is magnetic in r²SCAN+rVV10 (up to 0.47 μB on an atom), but not in PBEsol and RPBE. That magnetism may be an error of the functional, which its values then carry."]}, "run_times": ["r²SCAN+rVV10 relaxation of a bulk metal in the DFT code (1 atoms): 9 s on 8 vCPUs (AMD EPYC).", "r²SCAN+rVV10 relaxation of a clean slab (96 atoms): 1,709 s on 16 vCPUs (AMD EPYC).", "search for sites and paths on the learned potential PET-MAD-S v1.6.0 (97 atoms): 487 s on 8 vCPUs (AMD EPYC).", "r²SCAN+rVV10 single points that steer the search in the DFT code, 7 runs (97 atoms): 2,239 to 6,583 s each on 16 vCPUs (AMD EPYC, AMD EPYC 9755, Intel Xeon).", "search for sites and paths on the learned potential PET-OMat-S v1.0.0, corrected to the DFT points so far, 10 runs (97 atoms): 96 to 342 s each on 8 vCPUs (AMD EPYC, Intel Xeon).", "r²SCAN+rVV10 points that settle a minimum, and its search for lower states, in the DFT code, 3 runs (97 atoms): 3,434 to 23,070 s each on 16 vCPUs (AMD EPYC 9755, Intel Xeon).", "r²SCAN+rVV10 points that settle a saddle, and its search for lower states, in the DFT code (97 atoms): 5,674 s on 16 vCPUs (AMD EPYC).", "convergence of a site or saddle in the DFT code, with no result as it ran out of memory: 3,676 s on 16 vCPUs (AMD EPYC).", "r²SCAN+rVV10 points that settle a saddle, and its search for lower states, in the DFT code (97 atoms): 3,722 s on 32 vCPUs (AMD EPYC).", "r²SCAN+rVV10 single point of a clean slab, with the search for lower states, in the DFT code (96 atoms): 4,902 s on 16 vCPUs (AMD EPYC).", "r²SCAN+rVV10 states of a free atom in the DFT code (1 atoms): 146 s on 8 vCPUs (AMD EPYC).", "r²SCAN+rVV10 single points for the adatom's vibrations in the DFT code, 3 runs (97 atoms): 2,899 to 5,379 s each on 16 vCPUs (AMD EPYC 9755, Intel Xeon 6975P-C).", "PBEsol relaxation of a bulk metal in the DFT code (1 atoms): 8 s on 8 vCPUs (AMD EPYC).", "PBEsol relaxation of a clean slab, 2 runs (96 atoms): 51 to 537 s each on 16 vCPUs (AMD EPYC).", "PBEsol single point of a clean slab, with the search for lower states, in the DFT code (96 atoms): 509 s on 16 vCPUs (AMD EPYC).", "PBEsol states of a free atom in the DFT code (1 atoms): 24 s on 8 vCPUs (AMD EPYC).", "PBEsol points that settle a minimum, and its search for lower states, in the DFT code (97 atoms): 1,173 s on 16 vCPUs (AMD EPYC 9755).", "PBEsol points that settle a saddle, and its search for lower states, in the DFT code, 2 runs (97 atoms): 1,538 to 2,443 s each on 16 vCPUs (AMD EPYC 9755).", "RPBE relaxation of a bulk metal in the DFT code (1 atoms): 7 s on 8 vCPUs (AMD EPYC).", "RPBE relaxation of a clean slab, 2 runs (96 atoms): 40 to 506 s each on 16 vCPUs (AMD EPYC).", "RPBE single point of a clean slab, with the search for lower states, in the DFT code (96 atoms): 444 s on 16 vCPUs (AMD EPYC).", "RPBE states of a free atom in the DFT code (1 atoms): 65 s on 8 vCPUs (AMD EPYC).", "RPBE points that settle a minimum, and its search for lower states, in the DFT code, 3 runs (97 atoms): 862 to 1,347 s each on 16 vCPUs (AMD EPYC 9755, Intel Xeon 6975P-C).", "RPBE points that settle a saddle, and its search for lower states, in the DFT code, 4 runs (97 atoms): 1,040 to 2,611 s each on 16 vCPUs (AMD EPYC 9755, Intel Xeon Platinum 8488C).", "RPBE single points that steer the search in the DFT code, 3 runs (97 atoms): 207 to 427 s each on 16 vCPUs (AMD EPYC 9755)."]}